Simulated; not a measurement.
{"formula": "LuSc2N3", "space_group": "P-3m1", "property": "effective masses", "method": {"name": "r²SCAN without spin–orbit coupling or phonons, as the bare bands' conductivity masses, averaged over each edge's carriers at 300 K", "program": "The DFT code and BoltzTraP2 26.3.1"}, "notes": ["The distance to the next band is the least at one k-point, among the states within 0.1 eV of the edge."], "caution": "Some of these results are doubtful; see the notes after them.", "values": {"electron_mass_mₑ": 0.22, "electron_density_of_states_mass_mₑ": 0.65, "effective_density_of_conduction_states_at_300_K_per_cm3": 1.3e+19, "conduction_bottom_at": "M", "distance_to_the_next_conduction_band_eV": 3.13, "hole_mass_mₑ": 0.47, "hole_density_of_states_mass_mₑ": 0.71, "effective_density_of_valence_states_at_300_K_per_cm3": 1.5e+19, "valence_top_at": "Γ", "distance_to_the_next_valence_band_eV": 0.0}, "structure": {"cell": {"a": 3.24, "c": 7.928}, "sites": [["Lu", "1a", 0, 0, 0], ["Sc", "2d", "1/3", "2/3", 0.3376], ["N", "1b", 0, 0, 0.5], ["N", "2d", "1/3", "2/3", 0.8256]], "relaxed_in": "r²SCAN", "starting_structure": "a calculated one from the Open Quantum Materials Database"}, "ground_state": {"method": "r²SCAN", "program": "dft", "energy_above_hull_meV_per_atom": 20, "magnetic_order": "none"}, "notes_on_the_results": {"notes": ["The gap of these bands, 0.22 eV, is well under HSE06's with spin–orbit coupling, 0.82, so a light band's mass is probably too light.", "The remaining notes are on the crystal's structure and ground state.", "In r²SCAN, a gap as narrow as this crystal's is often half the real one, or less."], "on_the_method": {"known_error": "These bands' gap is far from HSE06's, which our tests don't cover, and a light band's mass can then be off by a factor of two or more."}}, "run_times": {"this_property": ["r²SCAN single point with band energies, 5 runs (6 atoms, 400 k-points): from 13 s (bands at 96 k-points) to 18 s (bands at 320 k-points) on 4 vCPUs (Intel Xeon), summing to 75 s.", "BoltzTraP2, band interpolation and Boltzmann transport (6 atoms, 4 bands, 537 irreducible k-points): 7 s on 4 vCPUs (AMD EPYC).", "Together these used 5.5 vCPU-minutes."]}}